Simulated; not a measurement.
{"formula": "Y6C3S2", "space_group": "C2/m", "property": "surface energy and work function", "of": {"face": "(0 0 1)", "termination": "half a plane of S, with 3 Y at 1.85 Å beneath it as cut"}, "method": {"name": "r²SCAN on a slab", "program": "dft", "known_error": "In our r²SCAN tests, work functions were 0.2 eV too low on average and up to 0.7 (37 faces of 16 crystals), and five elements' mean surface energies within 21% of measurement; compounds' are untested."}, "notes": ["The surface stress is rough: in our test on one face of a metal, it went from 0.8 to 1.9 N/m with the mesh and the thickness.", "The cut leaves half of one plane on each side, and a face that ends in a whole plane can have very different values.", "The cut breaks 17.0 Y–S (2.80 to 2.81 Å) bonds per nm², for the two new faces together.", "The slab is bare and stoichiometric. A learned potential (PET-OMat) chose its cut and starting positions, from which r²SCAN relaxed it. A reconstruction may have been missed, and no other thickness was tried."], "caution": "Some of these results are doubtful; see the notes after them.", "structure": {"cell": {"a": 6.389, "b": 11.059, "c": 6.7, "beta": 108.68}, "sites": [["Y", "4i", 0.2584, 0, 0.7946], ["Y", "8j", 0.2338, 0.1697, 0.2103], ["C", "2a", 0, 0, 0], ["C", "4g", 0, 0.3317, 0], ["S", "4h", 0, 0.1659, 0.5]], "relaxed_in": "r²SCAN", "starting_structure": "a calculated one from the Alexandria database", "slab": {"atoms": 22, "thickness_A": 12.7, "surface_cell": {"a": 6.39, "b": 6.39, "gamma": 120.0}}}, "values": {"surface_energy_J_per_m2": 1.11, "work_function_eV": 3.93, "tensile_surface_stress_averaged_over_directions_N_per_m": 0.3, "outer_atoms_move_out_from_slab_middle_A": {"S": -0.14}}, "ground_state": {"method": "r²SCAN", "program": "dft", "energy_above_hull_meV_per_atom": 0, "magnetic_order": "ferromagnetic", "kind_of_order_is_decided_in_this_method": false}, "notes_on_the_results": {"notes": ["The slab loses the crystal's weak moments, of up to 0.02 μB, so its energy is counted from the crystal without them. A run can lose moments even where they would lower its energy, so a slab with moments may be lower.", "Another cut of this face gives 1.54 J/m², as the mean of its two sides.", "The remaining notes are on the crystal's structure and ground state.", "The magnetic order is undecided, since no order with opposed spins was tried. DFT often gives a metal weak moments that the real one lacks, so this one's may not be real."]}, "run_times": {"this_property": ["The learned potential PET-OMat, first guess at the structure, which DFT may not use (11 atoms): 9 s on 4 vCPUs (AMD EPYC).", "The learned potential PET-OMat, screening and relaxations of candidate slabs, 3 runs (at most 96 atoms): from 31 s (1 face) to 4.5 min (17 faces) on 16 vCPUs (AMD EPYC), summing to 6.3 min.", "r²SCAN relaxation in a fixed cell, 4 runs (spin-polarised, cell with vacuum): from 45 s (22 atoms, 36 k-points, 4 steps) to 2.5 min (44 atoms, 20 k-points, 5 steps) on 16 vCPUs (AMD EPYC), summing to 5.9 min.", "r²SCAN single point, 8 runs: from 16 s (11 atoms, 891 k-points) to 3.2 min (44 atoms, 42 k-points, spin-polarised, cell with vacuum) on 16 vCPUs (AMD EPYC), summing to 9.6 min.", "Together these used 5.8 vCPU-hours.", "These runs were for 4 cuts of its faces together."]}}